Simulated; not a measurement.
{"formula": "PdPtAu6", "space_group": "P4/mmm", "property": "optical response and colour of a metal", "method": {"name": "r²SCAN", "program": "dft", "known_error": "In our tests on 21 metals, its reflectance near 633 nm missed the measured one by 4 percentage points in the median, but by 19 to 28 in copper, TiN and AuAl₂, and in an earlier test by 38 in VN."}, "notes": ["The spectrum is that of independent particles, without local fields or spin–orbit coupling. The free electrons' damping isn't calculated, but taken as 0.1 eV. The transitions between bands are smeared by 0.1 eV, and their lifetimes, which would smooth peaks and dips, are left out.", "A reflectance is a flat surface's at normal incidence, and the colour is that of its mirror reflection in daylight. They and ε are means over polarisations. The film is free-standing and has that mean ε, and the sunlight is AM1.5G. The sphere is far smaller than the wavelength, and a value for a range is a mean over photon energy. The dip is the lowest clear local minimum from 390 to 750 nm, and its place is only rough.", "r²SCAN puts the filled d bands of Au too high, so any transitions from them begin too low, in a true metal by some tenths of an eV.", "The lowest plasmon is taken as the first energy at which ε₁ rises through zero with an ε₂ under 2, or under 5 if that zero is sharp. The strongest peak of energy loss can lie far higher. Over 8 eV ε₁ often grazes zero, so the plasmon can be many eV wide, and another zero could have counted. Its energy hasn't been tested against measurement."], "structure": {"cell": {"a": 4.073, "c": 8.131}, "sites": [["Pd", "1a", 0, 0, 0], ["Pt", "1b", 0, 0, 0.5], ["Au", "1c", 0.5, 0.5, 0], ["Au", "1d", 0.5, 0.5, 0.5], ["Au", "4i", 0, 0.5, 0.2493]], "relaxed_in": "r²SCAN", "starting_structure": "a calculated one from the Alexandria database"}, "values": {"unscreened_plasma_energy_of_free_electrons_eV": 6.97, "polarisation_of_plasmon_and_onset": "none, as they are those of the mean ε", "lowest_plasmon_eV": 23.72, "interband_onset_eV": null, "reflectance_percent": {"450 nm": 54, "550 nm": 52, "633 nm": 60, "650 nm": 62}, "permittivity_at_633_nm": {"ε1": -7.1, "ε2": 14}, "dip_in_reflectance": {"wavelength_nm": 520, "reflectance_percent": 50}, "interband_ε2": {"0.5 eV": 7.3, "0.75 eV": 6.5, "1 eV": 17, "1.25 eV": 21, "1.5 eV": 20, "2 eV": 13, "3 eV": 12, "5 eV": 5.2}, "plasmonic_quality_−ε1/ε2_at_633_nm": 0.5, "colour_CIELAB": {"L*": 78, "a*": 6, "b*": 0, "C*": 6}, "sunlight_absorbed_by_an_opaque_piece_percent": 34, "daylight_through_a_10_nm_film_percent": 31, "width_of_hyperbolic_range_eV": 0.0, "absorption_of_a_small_sphere_in_water_um2_per_um3": {"400 to 700 nm": 19, "700 to 1350 nm": 5.4}, "mean_interband_ε2_from_800_to_2500_nm": 14}, "ground_state": {"method": "r²SCAN", "program": "dft", "energy_above_hull_meV_per_atom": 23, "magnetic_order": "none"}, "notes_on_the_results": {"notes": ["The free electrons' plasma energy is 6.97 eV (6.9 across c and 7.0 along c). The mean ε₁ first rises through zero at 4.97 eV, but with an ε₂ of 5.2 that is too damped to count as a plasmon. The lowest zero that is sharp, or has little loss, is the plasmon at 23.72 eV.", "Up to 8 eV, the mean ε₂ of the transitions between bands has a local peak of 21 at 1.3 eV. It is already over 1 at 0.3 eV, the lowest energy that is looked at, so no onset is given. A clear window, in which it stays under 1 just above the plasmon, is looked for only where the plasmon lies under 5 eV.", "The absorption of a small sphere of it in water has no strong, clear peak between 0.5 and 5 eV, but rises to 70 μm² per μm³ by 5 eV. The sphere's plasmon needs ε₁ near −3.5 and a small ε₂."]}, "run_times": {"this_property": ["r²SCAN single point with independent-particle optics (8 atoms, 432 k-points, 127 bands, k·p interpolation between the k-points): 74 s on 4 vCPUs (AMD EPYC)."]}}